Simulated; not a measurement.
{"formula": "Rb3K3FeBr8", "space_group": "C2/m", "property": "effective masses", "method": {"name": "r²SCAN+U+rVV10 without spin–orbit coupling or phonons, as the bare bands' conductivity masses, averaged over each edge's carriers at 300 K", "program": "The DFT code and BoltzTraP2 26.3.1"}, "notes": ["A carrier's mass is the harmonic mean over directions.", "The distance to the next band is the least at one k-point, among the states within 0.1 eV of the edge.", "A density-of-states mass is that of one band with both spins which would hold as many carriers.", "The moments are held in their order, which a real crystal may have lost at 300 K. Another order, even of nearly the same energy, can halve or double a heavy mass.", "Values are capped at 50 mₑ. A heavier mass is only rough, and the interpolation's noise can make it far too light.", "These masses can depend strongly on the U, and with the same U two codes differed by a quarter in one of our tests. Real carriers in such a crystal may hop as small polarons, which are left out.", "Coordinates of k are in the reciprocal axes of the conventional cell.", "The remaining notes are on the crystal's structure and ground state.", "In our tests on five chlorides and bromides, the gap in r²SCAN with a U was up to 1.5 eV too narrow.", "r²SCAN+U+rVV10 can choose the wrong magnetic order, or give one to a crystal that really has none.", "With a U, an order of the d orbitals can distort a crystal far more than it really does."], "caution": "Some of these results are doubtful; see the notes after them.", "structure": {"cell": {"a": 15.93, "b": 9.209, "c": 9.401, "beta": 124.27}, "sites": [["Rb", "2a", 0, 0, 0], ["Rb", "4e", 0.25, 0.25, 0], ["K", "2d", 0, 0.5, 0.5], ["K", "4f", 0.25, 0.25, 0.5], ["Fe", "2c", 0, 0, 0.5], ["Br", "4i", 0.2074, 0, 0.7004], ["Br", "4i", 0.2547, 0, 0.2639], ["Br", "8j", 0.0034, 0.2083, 0.3026]], "relaxed_in": "r²SCAN+U+rVV10 (U = 2.5 eV on Fe)", "starting_structure": "a calculated one from the Alexandria database"}, "values": {"electron_mass_mₑ": 40, "electron_masses_by_direction_mₑ": {"at 2° from c": 22, "across that direction": "over 50"}, "electron_density_of_states_mass_mₑ": 6.8, "effective_density_of_conduction_states_at_300_K_per_cm3": 4.5e+20, "conduction_bottom_at": "zone-boundary point k = (1, 0, 0)", "distance_to_the_next_conduction_band_of_its_spin_eV": 0.25, "distance_to_the_conduction_bottom_of_the_other_spin_eV": 0.48, "hole_mass_mₑ": 33, "hole_masses_by_direction_mₑ": {"at 23° from [101]": 21, "at 11° from [10−1]": 45, "along b": 48}, "hole_density_of_states_mass_mₑ": 6.5, "effective_density_of_valence_states_at_300_K_per_cm3": 4.2e+20, "valence_top_at": "zone-boundary point k = (1, 0, 0)", "distance_to_the_next_valence_band_of_its_spin_eV": 0.71, "distance_to_the_valence_top_of_the_other_spin_eV": 0.41}, "ground_state": {"method": "r²SCAN+U+rVV10", "program": "dft", "energy_above_hull_meV_per_atom": 39, "magnetic_order": "ferromagnetic", "kind_of_order_is_decided_in_this_method": false}, "notes_on_the_results": {"notes": ["Electrons, whose edge lies at the zone-boundary point k = (1, 0, 0): 22.0 mₑ at 2° from c and 68 across that direction, with a harmonic mean of 40.1. Their density-of-states mass, that of one band with both spins which would hold as many carriers as all their valleys do, is 6.83 mₑ. At the edge's own wavevector, the next band of its spin lies 0.33 eV higher. Among the states within 0.1 eV of the edge, that vertical distance falls to about 0.25 eV. The other spin's edge lies about 0.48 eV higher.", "The remaining notes are on the crystal's structure and ground state.", "The crystal's structure is within 0.1 Å of space group R-3m.", "The crystal's relaxation began in space group R-3m with 15 atoms in the primitive cell, and didn't keep that symmetry.", "The magnetic order is undecided, since the lowest states are too close to rank with confidence. The spins lie 9.2 Å or more apart and hardly couple, so they would be paramagnetic at all but the lowest temperatures."], "on_the_method": {"known_error": "We have no test on magnets or on bands as narrow as its electrons' and holes', whose masses depend strongly on the functional and the U, and whose real carriers often hop as small polarons."}}, "run_times": {"this_property": ["r²SCAN+U+rVV10 single point with band energies, 4 runs (15 atoms, 4×4×4 k-mesh, spin-polarised): from 35 s (bands at 32 k-points) to 79 s (bands at 320 k-points) on 16 vCPUs, summing to 3.8 min.", "BoltzTraP2, band interpolation and Boltzmann transport (15 atoms, 7 bands, 37 irreducible k-points): 3 s on 4 vCPUs (AMD EPYC).", "Together these used 61 vCPU-minutes."]}}